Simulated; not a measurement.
{"step": "Ta(CH3)* → Ta* + CH3*", "face": "ε-TaN(10-11)", "about": "Part of a network of reactions for the thermal atomic layer deposition of TaN on itself. The slab was cut from the crystal at rev-vdW-DF2's lattice (a = 5.210, c = 2.913 Å), and is 9.2 Å thick, with its lowest 58% of atoms held and N outermost. In rev-vdW-DF2 it had the lowest surface energy of 12 endings with the film's own formula, of 4 low-index faces that aren't polar, each in its smallest cell. In rev-vdW-DF2's tests of this slab with Cl, CO and an adatom, a finer k-mesh than the energies' moved an energy of adsorption by up to 0.02 eV (0.7%), a wider cell (where the site was the same) by 0.006 eV (0.3%), and more held layers by 0.03 eV (1.1%), where the percentages are of those energies' mean size. Vibrations are taken on a rigid slab, so by the reduced mass the stretch of a bond to one of its N, other than H's, can be a quarter or more too low. The film is taken to be this form of the crystal, though it may grow in another, or be amorphous.", "method": "Plane-wave PAW DFT in our DFT code. rev-vdW-DF2 made the structures and vibrations, from starts that learned potentials proposed, and r²SCAN+rVV10, optB88-vdW and RPBE are single points on those structures. optB88-vdW is close kin to rev-vdW-DF2, so their agreement shows little, and RPBE has no dispersion, so it binds large fragments too weakly. A star marks what is adsorbed. Each fragment is alone in its cell on a clean face, where a film that grows is crowded and rough. Energies are electronic, with no zero-point energy unless they say so. The slab is Ta48N48, with its lowest 56 atoms held, in a cell of 1.12 nm² by 25 Å, with a dipole correction. Its k-mesh is 2×2 shifted for structures and 3×3 shifted for energies, which are extrapolated from a Gaussian smearing of 0.2 eV. Each energy had a search for lower electronic states. rev-vdW-DF2's also tested for a magnet, and the other methods have spin only where it found one. Wavenumbers are with the slab held still, so by the reduced mass the stretch of a bond to one of its atoms is too low, by up to about half where that atom is much the lighter. Reactants and products are each at their lowest found, and apart, from runs that aren't among those timed here. Atoms count as bonded within 1.22 times the sum of their covalent radii plus 0.1 Å, and hollows of different stacking aren't told apart.", "search": "The learned potential PET-MAD began 18 scans and 40 guesses with the bonds half made, and refined the lowest, which it also tried at 24 other places. Another learned potential climbed from 32 copies of the lowest tops. DFT tried 2 of the lowest paths, and a lower one may exist. Moves between sites and conformers are taken to be faster than the step. One calculator jumped between all these structures, which is the likely cause of any warning on its trajectory's energy.", "known_errors": ["Against 15 barriers of small molecules on Ru, Rh, Ir and NiAl, derived from measurements (three are those of functionals that match molecular beams, one of them RPBE), the mean absolute error was 0.41 eV (46% of the mean size) in rev-vdW-DF2, 0.50 (55%) in r²SCAN+rVV10, 0.35 (39%) in optB88-vdW and 0.16 (18%) in RPBE. On average rev-vdW-DF2 put the 7 from the gas 0.56 eV (77%) too low, the 5 splittings on the surface 0.29 eV (31%) too low and the 3 recombinations 0.28 eV (22%) too high. In rev-vdW-DF2, 29 differences between them of over 0.2 eV (0.87 on average) were 58% off, and 86% had the right sign. So rev-vdW-DF2 missed our pass mark (0.2 eV and 25%, with differences under 50% off and 85% right in sign). RPBE met it. Trends between faces are barely tested. No measured case had a halogen, a precursor or a large ligand, or was on Mo or a silicide.", "In all 26 whole reactions that were checked against tabulated enthalpies (of metal halides, carbonyls and RuO₄), all four methods put the way from the gaseous precursor to the film too far uphill, by a mean 1.6 to 1.9 eV a molecule (47% to 57% of the mean size). Their spread doesn't show this error, and how it's shared among the steps is unknown.", "A random 162 steps were searched again on PET-MAD alone, about three times as hard and from another seed. In rev-vdW-DF2 its top was over 0.1 eV lower (about 14% of a typical barrier) in 24, and that much higher in 11. Only 10 of the lower ones were converged saddles that lead to the products, and those were at most 0.5 eV lower.", "As a test of the program alone, VASP made r²SCAN+rVV10 single points on the same structures for 1099 steps of smaller fragments without spin. Its barriers differed from our DFT code's by a mean 0.004 eV (0.6% of their mean size), and by at most 0.03."], "outcome": "The top is a saddle that was converged on DFT's forces, with a negative curvature along its mode. DFT relaxations from its two sides gave the structures before and after it. Those could stop at 0.05 eV/Å, so either may be a shelf and no true minimum.", "top_above_the_reactants_eV": {"rev-vdW-DF2": 0.98, "r²SCAN+rVV10": 1.11, "optB88-vdW": 0.99, "RPBE": 1.19, "range": "0.21 eV, 20% of their mean size (0.13 eV without RPBE)"}, "reaction_energy_eV": {"rev-vdW-DF2": 0.44, "r²SCAN+rVV10": 0.55, "optB88-vdW": 0.41, "RPBE": 0.63, "range": "0.22 eV, 43% of their mean size (0.14 eV without RPBE)", "signs": "agree"}, "rates": {"about": "By transition-state theory, at kT/h over the highest in free energy of the top and the two sides, with no tunnelling, diffusion or count of equivalent paths. Where two fragments meet, a constant is per site, and is to be multiplied by both coverages. The adsorbate's atoms vibrate harmonically on a rigid slab, with imaginary modes and those under 50 cm⁻¹ raised to that, which understates the entropy of what is loosely bound.", "°C": [200, 300, 400], "forward": {"rev-vdW-DF2_zero_point_change_to_the_top_eV": 0.0, "rev-vdW-DF2_prefactor_over_the_top_at_300_°C_per_s": "4.1e+11", "log10_rate_constant_per_s": {"rev-vdW-DF2": [1.2, 3.0, 4.3], "r²SCAN+rVV10": [-0.1, 1.9, 3.4], "optB88-vdW": [1.2, 3.0, 4.3], "RPBE": [-1.0, 1.2, 2.7], "range": [2.2, 1.8, 1.6], "range_without_RPBE": [1.3, 1.1, 0.9]}}, "backward": {"rev-vdW-DF2_zero_point_change_to_the_top_eV": -0.02, "rev-vdW-DF2_prefactor_over_the_top_at_300_°C_per_s": "2.2e+12", "log10_rate_constant_per_s": {"rev-vdW-DF2": [6.8, 7.8, 8.5], "r²SCAN+rVV10": [6.7, 7.7, 8.4], "optB88-vdW": [6.5, 7.5, 8.2], "RPBE": [6.6, 7.6, 8.3], "range": [0.3, 0.3, 0.3], "range_without_RPBE": [0.3, 0.3, 0.3]}}}, "in_rev-vdW-DF2": {"apart": {"Ta(CH3)*": "Ta to 2 N and 4 Ta", "Ta*": "Ta to 2 N and 4 Ta", "CH3*": "C to 1 Ta"}, "along_the_path": {"before": {"eV_against_the_top_on_the_structures_mesh": -0.97, "parting_Ta1–C2_Å": 2.16, "bonded": "Ta to 2 N and 4 Ta"}, "top": {"eV_against_the_top_on_the_structures_mesh": 0.0, "parting_Ta1–C2_Å": 2.65, "bonded": "Ta to 2 N and 5 Ta; C to 1 Ta"}, "after": {"eV_against_the_top_on_the_structures_mesh": -0.58, "parting_Ta1–C2_Å": 4.45, "bonded": "Ta to 2 N and 4 Ta; C to 1 Ta"}}, "at_the_top": {"bonds_to_the_slab_Å": {"Ta1–N(s)": [2.02, 2.05], "Ta1–Ta(s)": [2.57, 3.01, 3.27, 3.42, 3.46], "C2–Ta(s)": [2.35]}, "own_bonds_Å": {"Ta1–C2": 2.65, "Ta1–H3": 2.17, "C2–H3": 1.15, "C2–H4": 1.11, "C2–H5": 1.1}, "bader_charge_e": 0.49, "bader_charges_e": {"Ta1": 1.08, "C2": -0.5, "H3": -0.14, "H4": 0.04, "H5": -0.0}, "work_function_eV": {"clean": 4.28, "with_it": 3.91}, "d_band_centre_of_the_bonded_atoms_when_clean_eV": 0.92, "largest_move_of_a_slab_atom_Å": 0.25, "wavenumbers_cm-1": "87i 77 126 134 196 225 379 468 598 1197 1328 1427 2504 2893 2963", "structure_Å": "Ta1 0.00 0.00 0.89; C2 -2.02 1.47 1.79; H3 -1.01 1.30 2.31; H4 -2.30 2.37 2.37; H5 -2.67 0.65 2.14; Ta(s) -1.15 -0.31 -1.38; Ta(s) 0.80 -2.88 -0.84; Ta(s) 0.80 2.28 -0.90; N(s) 0.88 0.24 -0.94; Ta(s) 2.95 -0.32 -0.47; Ta(s) -2.24 2.24 -0.42; N(s) -0.68 -1.78 0.21"}}, "run_times": ["a search for a fragment's poses with the learned potential PET-MAD (101 atoms): 251 s on 16 vCPUs (AMD EPYC).", "a search for a step's saddles with the learned potential PET-MAD (101 atoms): 1,458 s on 16 vCPUs (Intel Xeon).", "rev-vdW-DF2 search for a saddle and its ends in our DFT code, with the learned potential PET-MAD choosing the steps (101 atoms): 1,233 s on 16 vCPUs (AMD EPYC).", "rev-vdW-DF2 relaxation of a slab in our DFT code (96 atoms): 72 s on 16 vCPUs (AMD EPYC).", "rev-vdW-DF2 single point on a slab in our DFT code, with a search for lower electronic states, 3 runs (96 to 101 atoms): 51 to 2,285 s each on 16 vCPUs (Intel Xeon).", "r²SCAN+rVV10 single point on a slab in our DFT code, with a search for lower electronic states, 2 runs (96 to 101 atoms): 514 to 785 s each on 16 vCPUs (Intel Xeon).", "optB88-vdW single point on a slab in our DFT code, with a search for lower electronic states, 2 runs (96 to 101 atoms): 78 to 130 s each on 16 vCPUs (AMD EPYC, Intel Xeon).", "RPBE single point on a slab in our DFT code, with a search for lower electronic states, 2 runs (96 to 101 atoms): 122 to 153 s each on 16 vCPUs (Intel Xeon).", "searches for saddles and their ends with a learned potential, and not DFT (101 atoms): 29 s on one shared H100.", "rev-vdW-DF2 force constants of an adsorbate by finite differences in our DFT code (101 atoms): 2,290 s on 16 vCPUs (Intel Xeon)."]}